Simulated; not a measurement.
{"series": "A radical breaks one of a surface atom's bonds (the etchant: Cl; the surface: Si₀.₅Ge₀.₅(100)-(2×1), with one Cl on each dimer atom; the site: 5; the atom's end groups: Cl₂; the atom's bonds to the solid: 2; the atom that the radical attacks: the reacting one; the earlier steps: 1 × Cl₂; the kind of bond: one to the solid)", "what_changes": "the bond", "about": "These values are gathered from the members' own records, and the series may have further members that aren't given here. A pair of members is compared in the methods that have both. The methods disagree on it if two put it in opposite orders, each by more than any stated margin, and it's otherwise too close to tell if one is within that margin. Signs are counted likewise. A percentage is null where the mean size is within the margin. Agreement between methods doesn't show that they're right.", "quantities": [{"quantity": "the barrier from the lowest earlier minimum on the surface to the saddle, in eV", "methods_and_checks": ["Plane-wave PAW DFT on slabs in the DFT code, with no zero-point terms. A learned potential proposed the structures, r²SCAN+rVV10 converged them, and any other method is a single point on those. For five abstractions of H from silanes and germane by H or Br atoms in the gas, whose measured activation energies are 0.03 to 0.22 eV, r²SCAN+rVV10 and HSE06-D3(BJ) gave no barrier, and CCSD(T) on r²SCAN+rVV10's paths was 67% too low, so all missed our mark. The highest step of one atom's removal didn't predict the measured activation energies of eight whole etches of Si and SiO₂, and missed our mark. Three of those, all by halogens or their atoms, had a stage for which no path to a stable product was found, and the other five were off by 0.8 eV on average (about 80%). RPBE has no dispersion term, so can put a state that dispersion binds, as it does a large adsorbed molecule, far too high. The methods' agreement is therefore also counted without it. A value “on a cluster” is a hybrid's on the slab, corrected to the named method on a cluster that is cut from it, and so isn't independent of that hybrid's."], "members": [{"member": "to *Ge (a back bond)", "note": "Its own record lists a doubt. Its saddle is very loose, or another motion's. Its layer is crowded, and the value includes that strain or its relief.", "r²SCAN+rVV10": 0.11, "CCSD(T) on a cluster": 0.06, "HSE06-D3(BJ)": 0.17, "rev-vdW-DF2": 0.07, "RPBE": 0.32, "ωB97M-V on a cluster": 0.1}, {"member": "to *Si (a back bond)", "note": "Its own record lists a doubt. Its saddle is very loose, or another motion's. Its layer is crowded, and the value includes that strain or its relief. Its path was found by leading the etchant in along one line, and a free one may react elsewhere first.", "r²SCAN+rVV10": 0.31, "CCSD(T) on a cluster": 0.12, "HSE06-D3(BJ)": 0.32, "rev-vdW-DF2": 0.35, "RPBE": 0.58, "ωB97M-V on a cluster": 0.23}], "agreement": {"margin": 0.03, "all methods but CCSD(T) on a cluster and RPBE and ωB97M-V on a cluster": {"on_each_member's_sign": {"agree": 2, "disagree": 0}, "on_each_pair's_order": {"agree": 1, "disagree": 0}}, "all methods": {"on_each_member's_sign": {"agree": 2, "disagree": 0}, "on_each_pair's_order": {"agree": 1, "disagree": 0}}, "HSE06-D3(BJ) against r²SCAN+rVV10": {"on_each_member's_sign": {"agree": 2, "disagree": 0}, "on_each_pair's_order": {"agree": 1, "disagree": 0}, "mean_difference": 0.035, "mean_absolute_difference_as_percent_of_the_mean_size": 16.7, "mean_absolute_difference_in_changes_between_members_as_percent_of_their_mean_size": 25.0}, "rev-vdW-DF2 against r²SCAN+rVV10": {"on_each_member's_sign": {"agree": 2, "disagree": 0}, "on_each_pair's_order": {"agree": 1, "disagree": 0}, "mean_difference": 0.0, "mean_absolute_difference_as_percent_of_the_mean_size": 19.0, "mean_absolute_difference_in_changes_between_members_as_percent_of_their_mean_size": 40.0}, "CCSD(T) on a cluster against r²SCAN+rVV10": {"on_each_member's_sign": {"agree": 2, "disagree": 0}, "on_each_pair's_order": {"agree": 1, "disagree": 0}, "mean_difference": -0.12, "mean_absolute_difference_as_percent_of_the_mean_size": 57.1, "mean_absolute_difference_in_changes_between_members_as_percent_of_their_mean_size": 70.0}, "RPBE against r²SCAN+rVV10": {"on_each_member's_sign": {"agree": 2, "disagree": 0}, "on_each_pair's_order": {"agree": 1, "disagree": 0}, "mean_difference": 0.24, "mean_absolute_difference_as_percent_of_the_mean_size": 114.3, "mean_absolute_difference_in_changes_between_members_as_percent_of_their_mean_size": 30.0}, "ωB97M-V on a cluster against r²SCAN+rVV10": {"on_each_member's_sign": {"agree": 2, "disagree": 0}, "on_each_pair's_order": {"agree": 1, "disagree": 0}, "mean_difference": -0.045, "mean_absolute_difference_as_percent_of_the_mean_size": 21.4, "mean_absolute_difference_in_changes_between_members_as_percent_of_their_mean_size": 35.0}}}, {"quantity": "the largest rise on the whole way from the reactants to the products, any desorption included, in eV", "methods_and_checks": ["Plane-wave PAW DFT on slabs in the DFT code, with no zero-point terms. A learned potential proposed the structures, r²SCAN+rVV10 converged them, and any other method is a single point on those. For five abstractions of H from silanes and germane by H or Br atoms in the gas, whose measured activation energies are 0.03 to 0.22 eV, r²SCAN+rVV10 and HSE06-D3(BJ) gave no barrier, and CCSD(T) on r²SCAN+rVV10's paths was 67% too low, so all missed our mark. The highest step of one atom's removal didn't predict the measured activation energies of eight whole etches of Si and SiO₂, and missed our mark. Three of those, all by halogens or their atoms, had a stage for which no path to a stable product was found, and the other five were off by 0.8 eV on average (about 80%). RPBE has no dispersion term, so can put a state that dispersion binds, as it does a large adsorbed molecule, far too high. The methods' agreement is therefore also counted without it. A value “on a cluster” is a hybrid's on the slab, corrected to the named method on a cluster that is cut from it, and so isn't independent of that hybrid's."], "members": [{"member": "to *Ge (a back bond)", "note": "Its own record lists a doubt. Its saddle is very loose, or another motion's. Its layer is crowded, and the value includes that strain or its relief.", "r²SCAN+rVV10": 0.11, "CCSD(T) on a cluster": 0.06, "HSE06-D3(BJ)": 0.17, "rev-vdW-DF2": 0.07, "RPBE": 0.32, "ωB97M-V on a cluster": 0.1}, {"member": "to *Si (a back bond)", "note": "Its own record lists a doubt. Its saddle is very loose, or another motion's. Its layer is crowded, and the value includes that strain or its relief. Its path was found by leading the etchant in along one line, and a free one may react elsewhere first.", "r²SCAN+rVV10": 0.31, "CCSD(T) on a cluster": 0.12, "HSE06-D3(BJ)": 0.32, "rev-vdW-DF2": 0.35, "RPBE": 0.58, "ωB97M-V on a cluster": 0.23}], "agreement": {"margin": 0.03, "all methods but CCSD(T) on a cluster and RPBE and ωB97M-V on a cluster": {"on_each_member's_sign": {"agree": 2, "disagree": 0}, "on_each_pair's_order": {"agree": 1, "disagree": 0}}, "all methods": {"on_each_member's_sign": {"agree": 2, "disagree": 0}, "on_each_pair's_order": {"agree": 1, "disagree": 0}}, "HSE06-D3(BJ) against r²SCAN+rVV10": {"on_each_member's_sign": {"agree": 2, "disagree": 0}, "on_each_pair's_order": {"agree": 1, "disagree": 0}, "mean_difference": 0.035, "mean_absolute_difference_as_percent_of_the_mean_size": 16.7, "mean_absolute_difference_in_changes_between_members_as_percent_of_their_mean_size": 25.0}, "rev-vdW-DF2 against r²SCAN+rVV10": {"on_each_member's_sign": {"agree": 2, "disagree": 0}, "on_each_pair's_order": {"agree": 1, "disagree": 0}, "mean_difference": 0.0, "mean_absolute_difference_as_percent_of_the_mean_size": 19.0, "mean_absolute_difference_in_changes_between_members_as_percent_of_their_mean_size": 40.0}, "CCSD(T) on a cluster against r²SCAN+rVV10": {"on_each_member's_sign": {"agree": 2, "disagree": 0}, "on_each_pair's_order": {"agree": 1, "disagree": 0}, "mean_difference": -0.12, "mean_absolute_difference_as_percent_of_the_mean_size": 57.1, "mean_absolute_difference_in_changes_between_members_as_percent_of_their_mean_size": 70.0}, "RPBE against r²SCAN+rVV10": {"on_each_member's_sign": {"agree": 2, "disagree": 0}, "on_each_pair's_order": {"agree": 1, "disagree": 0}, "mean_difference": 0.24, "mean_absolute_difference_as_percent_of_the_mean_size": 114.3, "mean_absolute_difference_in_changes_between_members_as_percent_of_their_mean_size": 30.0}, "ωB97M-V on a cluster against r²SCAN+rVV10": {"on_each_member's_sign": {"agree": 2, "disagree": 0}, "on_each_pair's_order": {"agree": 1, "disagree": 0}, "mean_difference": -0.045, "mean_absolute_difference_as_percent_of_the_mean_size": 21.4, "mean_absolute_difference_in_changes_between_members_as_percent_of_their_mean_size": 35.0}}}, {"quantity": "the saddle's energy from the gas, in eV", "methods_and_checks": ["Plane-wave PAW DFT on slabs in the DFT code, with no zero-point terms. A learned potential proposed the structures, r²SCAN+rVV10 converged them, and any other method is a single point on those. For five abstractions of H from silanes and germane by H or Br atoms in the gas, whose measured activation energies are 0.03 to 0.22 eV, r²SCAN+rVV10 and HSE06-D3(BJ) gave no barrier, and CCSD(T) on r²SCAN+rVV10's paths was 67% too low, so all missed our mark. The highest step of one atom's removal didn't predict the measured activation energies of eight whole etches of Si and SiO₂, and missed our mark. Three of those, all by halogens or their atoms, had a stage for which no path to a stable product was found, and the other five were off by 0.8 eV on average (about 80%). RPBE has no dispersion term, so can put a state that dispersion binds, as it does a large adsorbed molecule, far too high. The methods' agreement is therefore also counted without it. A value “on a cluster” is a hybrid's on the slab, corrected to the named method on a cluster that is cut from it, and so isn't independent of that hybrid's."], "members": [{"member": "to *Ge (a back bond)", "note": "Its own record lists a doubt. Its saddle is very loose, or another motion's. Its layer is crowded, and the value includes that strain or its relief.", "r²SCAN+rVV10": -0.31, "CCSD(T) on a cluster": -0.07, "HSE06-D3(BJ)": -0.16, "rev-vdW-DF2": -0.46, "RPBE": 0.12, "ωB97M-V on a cluster": -0.12}, {"member": "to *Si (a back bond)", "note": "Its own record lists a doubt. Its saddle is very loose, or another motion's. Its layer is crowded, and the value includes that strain or its relief. Its path was found by leading the etchant in along one line, and a free one may react elsewhere first.", "r²SCAN+rVV10": -0.12, "CCSD(T) on a cluster": -0.01, "HSE06-D3(BJ)": -0.01, "rev-vdW-DF2": -0.19, "RPBE": 0.39, "ωB97M-V on a cluster": 0.01}], "agreement": {"margin": 0.03, "all methods but CCSD(T) on a cluster and RPBE and ωB97M-V on a cluster": {"on_each_member's_sign": {"agree": 1, "disagree": 0, "too_close_to_tell": 1}, "on_each_pair's_order": {"agree": 1, "disagree": 0}}, "all methods": {"on_each_member's_sign": {"agree": 0, "disagree": 2}, "on_each_pair's_order": {"agree": 1, "disagree": 0}}, "HSE06-D3(BJ) against r²SCAN+rVV10": {"on_each_member's_sign": {"agree": 1, "disagree": 0, "too_close_to_tell": 1}, "on_each_pair's_order": {"agree": 1, "disagree": 0}, "mean_difference": 0.13, "mean_absolute_difference_as_percent_of_the_mean_size": 60.5, "mean_absolute_difference_in_changes_between_members_as_percent_of_their_mean_size": 21.1}, "rev-vdW-DF2 against r²SCAN+rVV10": {"on_each_member's_sign": {"agree": 2, "disagree": 0}, "on_each_pair's_order": {"agree": 1, "disagree": 0}, "mean_difference": -0.11, "mean_absolute_difference_as_percent_of_the_mean_size": 51.2, "mean_absolute_difference_in_changes_between_members_as_percent_of_their_mean_size": 42.1}, "CCSD(T) on a cluster against r²SCAN+rVV10": {"on_each_member's_sign": {"agree": 1, "disagree": 0, "too_close_to_tell": 1}, "on_each_pair's_order": {"agree": 1, "disagree": 0}, "mean_difference": 0.175, "mean_absolute_difference_as_percent_of_the_mean_size": 81.4, "mean_absolute_difference_in_changes_between_members_as_percent_of_their_mean_size": 68.4}, "RPBE against r²SCAN+rVV10": {"on_each_member's_sign": {"agree": 0, "disagree": 2}, "on_each_pair's_order": {"agree": 1, "disagree": 0}, "mean_difference": 0.47, "mean_absolute_difference_as_percent_of_the_mean_size": 218.6, "mean_absolute_difference_in_changes_between_members_as_percent_of_their_mean_size": 42.1}, "ωB97M-V on a cluster against r²SCAN+rVV10": {"on_each_member's_sign": {"agree": 1, "disagree": 0, "too_close_to_tell": 1}, "on_each_pair's_order": {"agree": 1, "disagree": 0}, "mean_difference": 0.16, "mean_absolute_difference_as_percent_of_the_mean_size": 74.4, "mean_absolute_difference_in_changes_between_members_as_percent_of_their_mean_size": 31.6}}}, {"quantity": "the adsorption energy, in eV", "methods_and_checks": ["Plane-wave PAW DFT on slabs in the DFT code, with no zero-point terms. A learned potential proposed the structures, r²SCAN+rVV10 converged them, and any other method is a single point on those. For five abstractions of H from silanes and germane by H or Br atoms in the gas, whose measured activation energies are 0.03 to 0.22 eV, r²SCAN+rVV10 and HSE06-D3(BJ) gave no barrier, and CCSD(T) on r²SCAN+rVV10's paths was 67% too low, so all missed our mark. The highest step of one atom's removal didn't predict the measured activation energies of eight whole etches of Si and SiO₂, and missed our mark. Three of those, all by halogens or their atoms, had a stage for which no path to a stable product was found, and the other five were off by 0.8 eV on average (about 80%). RPBE has no dispersion term, so can put a state that dispersion binds, as it does a large adsorbed molecule, far too high. The methods' agreement is therefore also counted without it. A value “on a cluster” is a hybrid's on the slab, corrected to the named method on a cluster that is cut from it, and so isn't independent of that hybrid's."], "members": [{"member": "to *Ge (a back bond)", "note": "Its own record lists a doubt. Its layer is crowded, and the value includes that strain or its relief.", "r²SCAN+rVV10": -0.43, "CCSD(T) on a cluster": -0.13, "HSE06-D3(BJ)": -0.33, "rev-vdW-DF2": -0.54, "RPBE": -0.2, "ωB97M-V on a cluster": -0.22}, {"member": "to *Si (a back bond)", "note": "Its own record lists a doubt. Its layer is crowded, and the value includes that strain or its relief.", "r²SCAN+rVV10": -0.43, "CCSD(T) on a cluster": -0.12, "HSE06-D3(BJ)": -0.33, "rev-vdW-DF2": -0.54, "RPBE": -0.2, "ωB97M-V on a cluster": -0.22}], "agreement": {"margin": 0.03, "all methods but CCSD(T) on a cluster and RPBE and ωB97M-V on a cluster": {"on_each_member's_sign": {"agree": 2, "disagree": 0}, "on_each_pair's_order": {"agree": 0, "disagree": 0, "too_close_to_tell": 1}}, "all methods": {"on_each_member's_sign": {"agree": 2, "disagree": 0}, "on_each_pair's_order": {"agree": 0, "disagree": 0, "too_close_to_tell": 1}}, "HSE06-D3(BJ) against r²SCAN+rVV10": {"on_each_member's_sign": {"agree": 2, "disagree": 0}, "on_each_pair's_order": {"agree": 0, "disagree": 0, "too_close_to_tell": 1}, "mean_difference": 0.1, "mean_absolute_difference_as_percent_of_the_mean_size": 23.3, "mean_absolute_difference_in_changes_between_members_as_percent_of_their_mean_size": null}, "rev-vdW-DF2 against r²SCAN+rVV10": {"on_each_member's_sign": {"agree": 2, "disagree": 0}, "on_each_pair's_order": {"agree": 0, "disagree": 0, "too_close_to_tell": 1}, "mean_difference": -0.11, "mean_absolute_difference_as_percent_of_the_mean_size": 25.6, "mean_absolute_difference_in_changes_between_members_as_percent_of_their_mean_size": null}, "CCSD(T) on a cluster against r²SCAN+rVV10": {"on_each_member's_sign": {"agree": 2, "disagree": 0}, "on_each_pair's_order": {"agree": 0, "disagree": 0, "too_close_to_tell": 1}, "mean_difference": 0.305, "mean_absolute_difference_as_percent_of_the_mean_size": 70.9, "mean_absolute_difference_in_changes_between_members_as_percent_of_their_mean_size": null}, "RPBE against r²SCAN+rVV10": {"on_each_member's_sign": {"agree": 2, "disagree": 0}, "on_each_pair's_order": {"agree": 0, "disagree": 0, "too_close_to_tell": 1}, "mean_difference": 0.23, "mean_absolute_difference_as_percent_of_the_mean_size": 53.5, "mean_absolute_difference_in_changes_between_members_as_percent_of_their_mean_size": null}, "ωB97M-V on a cluster against r²SCAN+rVV10": {"on_each_member's_sign": {"agree": 2, "disagree": 0}, "on_each_pair's_order": {"agree": 0, "disagree": 0, "too_close_to_tell": 1}, "mean_difference": 0.21, "mean_absolute_difference_as_percent_of_the_mean_size": 48.8, "mean_absolute_difference_in_changes_between_members_as_percent_of_their_mean_size": null}}}, {"quantity": "the reaction energy, in eV", "methods_and_checks": ["Plane-wave PAW DFT on slabs in the DFT code, with no zero-point terms. A learned potential proposed the structures, r²SCAN+rVV10 converged them, and any other method is a single point on those. For five abstractions of H from silanes and germane by H or Br atoms in the gas, whose measured activation energies are 0.03 to 0.22 eV, r²SCAN+rVV10 and HSE06-D3(BJ) gave no barrier, and CCSD(T) on r²SCAN+rVV10's paths was 67% too low, so all missed our mark. The highest step of one atom's removal didn't predict the measured activation energies of eight whole etches of Si and SiO₂, and missed our mark. Three of those, all by halogens or their atoms, had a stage for which no path to a stable product was found, and the other five were off by 0.8 eV on average (about 80%). RPBE has no dispersion term, so can put a state that dispersion binds, as it does a large adsorbed molecule, far too high. The methods' agreement is therefore also counted without it. A value “on a cluster” is a hybrid's on the slab, corrected to the named method on a cluster that is cut from it, and so isn't independent of that hybrid's."], "members": [{"member": "to *Ge (a back bond)", "note": "Its own record lists a doubt. Its layer is crowded, and the value includes that strain or its relief.", "r²SCAN+rVV10": -2.09, "CCSD(T) on a cluster": -1.89, "HSE06-D3(BJ)": -1.99, "rev-vdW-DF2": -1.94, "RPBE": -1.33, "ωB97M-V on a cluster": -2.06}, {"member": "to *Si (a back bond)", "note": "Its own record lists a doubt. Its layer is crowded, and the value includes that strain or its relief.", "r²SCAN+rVV10": -2.24, "CCSD(T) on a cluster": -2.03, "HSE06-D3(BJ)": -2.17, "rev-vdW-DF2": -2.09, "RPBE": -1.52, "ωB97M-V on a cluster": -2.14}], "agreement": {"margin": 0.03, "all methods but CCSD(T) on a cluster and RPBE and ωB97M-V on a cluster": {"on_each_member's_sign": {"agree": 2, "disagree": 0}, "on_each_pair's_order": {"agree": 1, "disagree": 0}}, "all methods": {"on_each_member's_sign": {"agree": 2, "disagree": 0}, "on_each_pair's_order": {"agree": 1, "disagree": 0}}, "HSE06-D3(BJ) against r²SCAN+rVV10": {"on_each_member's_sign": {"agree": 2, "disagree": 0}, "on_each_pair's_order": {"agree": 1, "disagree": 0}, "mean_difference": 0.085, "mean_absolute_difference_as_percent_of_the_mean_size": 3.9, "mean_absolute_difference_in_changes_between_members_as_percent_of_their_mean_size": 20.0}, "rev-vdW-DF2 against r²SCAN+rVV10": {"on_each_member's_sign": {"agree": 2, "disagree": 0}, "on_each_pair's_order": {"agree": 1, "disagree": 0}, "mean_difference": 0.15, "mean_absolute_difference_as_percent_of_the_mean_size": 6.9, "mean_absolute_difference_in_changes_between_members_as_percent_of_their_mean_size": 0.0}, "CCSD(T) on a cluster against r²SCAN+rVV10": {"on_each_member's_sign": {"agree": 2, "disagree": 0}, "on_each_pair's_order": {"agree": 1, "disagree": 0}, "mean_difference": 0.205, "mean_absolute_difference_as_percent_of_the_mean_size": 9.5, "mean_absolute_difference_in_changes_between_members_as_percent_of_their_mean_size": 6.7}, "RPBE against r²SCAN+rVV10": {"on_each_member's_sign": {"agree": 2, "disagree": 0}, "on_each_pair's_order": {"agree": 1, "disagree": 0}, "mean_difference": 0.74, "mean_absolute_difference_as_percent_of_the_mean_size": 34.2, "mean_absolute_difference_in_changes_between_members_as_percent_of_their_mean_size": 26.7}, "ωB97M-V on a cluster against r²SCAN+rVV10": {"on_each_member's_sign": {"agree": 2, "disagree": 0}, "on_each_pair's_order": {"agree": 1, "disagree": 0}, "mean_difference": 0.065, "mean_absolute_difference_as_percent_of_the_mean_size": 3.0, "mean_absolute_difference_in_changes_between_members_as_percent_of_their_mean_size": 46.7}}}]}